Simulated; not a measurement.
{"formula": "AgH3C5O3S", "space_group": "P-1", "property": "electric field gradients and quadrupole couplings", "method": {"name": "r²SCAN", "program": "dft", "known_error": "In our tests on 74 crystals, 83 quadrupole couplings of various elements lay typically 10% from the measured ones, and within 25% four times in five, though small ones can be far off."}, "notes": ["The gradients are for atoms at rest. Vzz is the tensor's principal value of largest size. A coupling is the size of eQVzz/h, for the isotope's tabulated quadrupole moment Q (Stone, IAEA, INDC(NDS)-0833, 2021). A site's number counts its element's sites in the structure's order.", "Our tests had no ²H. Where water or a CH₃, NH₃ or NH₄ group turns, a measured coupling is an average, and can be far smaller.", "The remaining notes are on the crystal's structure and ground state.", "r²SCAN puts Cu's and Ag's filled d levels too high, so such a compound's gap is typically 0.6 to 1.1 eV too narrow, and can close."], "structure": {"cell": {"a": 5.16, "b": 7.613, "c": 7.702, "alpha": 94.37, "beta": 106.73, "gamma": 94}, "sites": [["Ag", "2i", 0.205, 0.2636, 0.4026], ["H", "2i", 0.3083, 0.4316, 0.9767], ["H", "2i", 0.4026, 0.7066, 0.763], ["H", "2i", 0.4575, -0.0069, 0.2986], ["C", "2i", 0.0156, 0.2096, 0.8893], ["C", "2i", 0.0781, 0.9619, 0.0782], ["C", "2i", 0.2453, 0.3016, 1.0053], ["C", "2i", 0.3219, 0.0576, 0.1932], ["C", "2i", 0.4027, 0.2258, 0.1576], ["O", "2i", -0.0045, 0.5224, 0.3002], ["O", "2i", 0.1302, 0.8173, 0.4638], ["O", "2i", 0.432, 0.6797, 0.3145], ["S", "2i", 0.1493, 0.6937, 0.3122]], "relaxed_in": "r²SCAN", "starting_structure": "a measured one from the Crystallography Open Database"}, "values": {"sites": {"Ag": {"Vzz_1e21_V_per_m2": 5.84, "asymmetry": 0.5}, "H1": {"Vzz_1e21_V_per_m2": 2.92, "asymmetry": 0.05, "isotope": "2H", "quadrupole_coupling_size_MHz": 0.201, "highest_NQR_line_MHz": 0.154}, "H2": {"Vzz_1e21_V_per_m2": 2.8, "asymmetry": 0.04, "isotope": "2H", "quadrupole_coupling_size_MHz": 0.194, "highest_NQR_line_MHz": 0.147}, "H3": {"Vzz_1e21_V_per_m2": 2.81, "asymmetry": 0.07, "isotope": "2H", "quadrupole_coupling_size_MHz": 0.194, "highest_NQR_line_MHz": 0.149}, "C1": {"Vzz_1e21_V_per_m2": -2.09, "asymmetry": 0.31}, "C2": {"Vzz_1e21_V_per_m2": 2.43, "asymmetry": 0.21}, "C3": {"Vzz_1e21_V_per_m2": 3.44, "asymmetry": 0.17}, "C4": {"Vzz_1e21_V_per_m2": 3.45, "asymmetry": 0.27}, "C5": {"Vzz_1e21_V_per_m2": 3.49, "asymmetry": 0.12}, "O1": {"Vzz_1e21_V_per_m2": 12.4, "asymmetry": 0.22, "Vzz_axis": "towards a neighbouring S", "isotope": "17O", "quadrupole_coupling_size_MHz": 7.69, "highest_NQR_line_MHz": 2.29}, "O2": {"Vzz_1e21_V_per_m2": 12.4, "asymmetry": 0.1, "Vzz_axis": "towards a neighbouring S", "isotope": "17O", "quadrupole_coupling_size_MHz": 7.65, "highest_NQR_line_MHz": 2.29}, "O3": {"Vzz_1e21_V_per_m2": 12.4, "asymmetry": 0.24, "Vzz_axis": "towards a neighbouring S", "isotope": "17O", "quadrupole_coupling_size_MHz": 7.65, "highest_NQR_line_MHz": 2.27}, "S": {"Vzz_1e21_V_per_m2": -0.8, "asymmetry": 0.62, "isotope": "33S", "quadrupole_coupling_size_MHz": 1.35, "highest_NQR_line_MHz": 0.714}}}, "ground_state": {"method": "r²SCAN", "program": "dft", "energy_above_hull_meV_per_atom": 251, "magnetic_order": "none"}, "notes_on_the_results": {"notes": ["By Löwdin's projections, O1's p orbital along the axis of Vzz holds 1.46 electrons, and the two across it 1.78 each on average; O2's p orbital along the axis of Vzz holds 1.46 electrons, and the two across it 1.78 each on average; O3's p orbital along the axis of Vzz holds 1.46 electrons, and the two across it 1.77 each on average. These counts move charge from anions to cations, so they compare only between sites with like neighbours, and to about 0.03 electron. In our tests such counts followed large changes of a gradient, but not always those of about 10%."]}, "run_times": {"this_property": ["r²SCAN single point with electric field gradients (26 atoms, 144 k-points): 10 s on 16 vCPUs (AMD EPYC).", "r²SCAN single point (26 atoms, 144 k-points): 18 s on 16 vCPUs (AMD EPYC).", "Together these used 7.5 vCPU-minutes."]}}